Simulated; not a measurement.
{"formula": "SrMg2ReN4", "space_group": "Pmn2_1", "property": "Bader charges", "method": {"name": "r²SCAN, with Bader's analysis of the density", "program": "our DFT code", "known_error": "In our tests on over 100 crystals, our DFT code's and VASP's mean charges of an element differed by 0.01 e in the median, and by about 0.3 e at most, in perchlorates, where our DFT code's match a calculation with all the electrons."}, "notes": ["A Bader charge is not an oxidation state: in a salt it's usually smaller, and in an alloy it also counts how the atoms share the space.", "Our own script averages the atoms' charges, and gives any maximum of the density on a bond between two like atoms of a non-metal or metalloid to those atoms.", "The values leave out spin–orbit coupling.", "The remaining notes are on the crystal's structure and ground state.", "The magnetic orders were compared without spin–orbit coupling, which is strong on Re, and can change which is lowest.", "r²SCAN can choose the wrong magnetic order, or give one to a crystal that really has none."], "caution": "The crystal's structure or ground state is in some doubt; see the notes after the results.", "values": {"mean_charges_e": {"Sr": 1.5, "Mg": 1.69, "Re": 2.07, "N": -1.74}, "mean_basin_volumes_Å3": {"Sr": 17.9, "Mg": 5.6, "Re": 13.8, "N": 18.6}}, "structure": {"cell": {"a": 7.465, "b": 5.711, "c": 5.504}, "sites": [["Sr", "2a", 0, 0.1881, 0], ["Mg", "4b", 0.247, 0.3232, 0.4857], ["Re", "2a", 0, 0.8019, 0.4757], ["N", "2a", 0, 0.1287, 0.5248], ["N", "2a", 0, 0.7629, 0.1401], ["N", "4b", 0.1986, 0.6605, 0.6145]], "relaxed_in": "r²SCAN", "starting_structure": "a calculated one from the Alexandria database"}, "ground_state": {"method": "r²SCAN", "program": "our DFT code", "energy_above_hull_meV_per_atom": 59, "magnetic_order": "antiferromagnetic"}, "notes_on_the_results": {"notes": ["The remaining notes are on the crystal's structure and ground state.", "Calculated moments can open a gap as narrow as this crystal's in one that is really a metal, as r²SCAN's do in TaSe₂, though a real gap may also be wider."]}, "run_times": {"this_property": ["Our DFT code, r²SCAN single point with Bader charges (32 atoms, 200 k-points, spin-polarised): 2.5 min on 16 vCPUs (Intel Xeon)."]}}